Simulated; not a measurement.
{"reaction": "GeH3(NHMe) → GeH2 + MeNH2", "what": "Reductive elimination of H–NHMe from (methylamino)germane, in the gas", "ligands": {"NHMe": "methylamido"}, "about": "Each species is calculated as one uncharged molecule in vacuum, in its lowest form found, whatever its form in a real solid, liquid or vapour. Molecules are chosen to fill series, and some have never been made.", "series": ["Reductive elimination of H–NHMe from MH3(NHMe), in the gas", "Reductive elimination of H–X from GeH3X, in the gas"], "method": {"program": "The DFT code, in Gaussian basis sets, with all electrons and scalar relativity (X2C).", "structures": "Shapes, conformers and spins were searched with the learned potential OrbMol-v2. The lowest few of each spin were then relaxed in PBE0-D3(BJ), which also gave the harmonic vibrations. That used x2c-TZVPPall on C and H, and the energies' basis on other atoms.", "energies": "Single points on those structures, each with a search for lower electronic states, in x2c-TZVPPall (quadruple zeta from K on) with added diffuse functions, and with no counterpoise correction. Open shells are unrestricted, and so is a singlet where that lowers it. Each species has the spin that is lowest in ωB97M-V, which is the main method. ωB97M(2) is a double hybrid.", "CCSD(T)": "On restricted Hartree–Fock orbitals, in x2c-TZVPPall, plus MP2's change on going to x2c-QZVPPall with added diffuse functions. Hf to Hg instead have cc-pwCVTZ-PP and cc-pwCVQZ-PP, with core potentials. The valence is correlated, with any shells just under it, and the rest is frozen. It isn't extrapolated to a complete basis.", "thermal_terms": "An ideal gas at 1 bar, of rigid rotors with PBE0-D3(BJ)'s unscaled harmonic vibrations. The entropy of modes under about 100 cm⁻¹ is damped by Grimme's formula. Only one conformer counts, so entropies and free energies of floppy molecules are rough. All the methods share these terms, and the spin–orbit shift.", "charges_and_bond_orders": "Intrinsic charges and spin populations come from the DFT code's own form of intrinsic atomic orbitals, and bond orders are Wiberg–Mayer indices in similar orbitals.", "spin_orbit_coupling": "Only degenerate radicals' first-order lowering is counted, from their PBE0 orbitals, or for a free atom from the DFT code's built-in PBE atom."}, "check_against_measurements": "This reaction counts as unchecked, as the check had too few cases like it. On 16 measured enthalpies of reductive elimination (of H2, CH4, SiH4 or a halogen, mostly from groups 13 and 14), ωB97M-V is off by a mean of 11 kJ/mol (3.7%), and passes the marks that were set beforehand.", "check_of_the_search": "Of 139 random reactions that were searched again, with 2.5 times the effort and other random starts, 0 of 263 species and 2 of 32 saddles came out over 4 kJ/mol lower. The largest fall in a barrier was 41 kJ/mol (13%). The reaction enthalpies moved by a mean of 0.1 kJ/mol (0.04%). That leaves out 1 whose repeat hadn't ended.", "products_less_reactants": {"enthalpy_at_298_K_kJ_per_mol": {"ωB97M-V": 140.4, "PBE0-D3(BJ)": 152.8, "r²SCAN-D4": 162.1, "ωB97M(2)": 152.9, "CCSD(T)": 148.3}, "agreement": "The 5 values agree on its sign. They span 22 kJ/mol, or 15% of ωB97M-V's.", "its_parts_kJ_per_mol": {"ωB97M-V electronic energy": 141.9, "spin–orbit shift": 0.0, "PBE0-D3(BJ) zero-point energy": -6.0, "heating to 298 K": 4.5}, "PBE0-D3(BJ)_entropy_at_298_K_J_per_mol_K": 146, "ωB97M-V_Gibbs_energy_at_1_bar_kJ_per_mol": {"298 K": 97, "500 K": 67, "700 K": 39}, "D3(BJ)_dispersion's_part_of_PBE0's_value_kJ_per_mol": 6.4}, "barrier": {"path": "One step, in the reactant's spin, in which a hydrogen moves from the centre to the ligand, which leaves. No other mechanism was searched, and one may be faster.", "search": "It's the lowest found in 16 tries with the learned potential OrbMol-v2, refined in PBE0-D3(BJ). It was followed downhill to both sides in PBE0-D3(BJ) too.", "check_against_measurements": "This reaction counts as unchecked, as the check had too few cases like it. A check on 9 measured activation energies (of β-hydride elimination from alkyls of B, Al and Ga, and of the decay of SiH4, Si2H6 and GeH4) missed its marks, as only 5 gave a saddle in PBE0. With ωB97M-V added for such saddles, 9 of the same cases give one, and ωB97M-V is off by a mean of 10 kJ/mol (6.3%), and most on Si2H6, whose saddle lies under its products. Its changes between like molecules are 83% off, and too few are clear for a verdict.", "from_the_separate_reactants_to_the_saddle_without_tunnelling": {"enthalpy_at_298_K_kJ_per_mol": {"ωB97M-V": 227.2, "PBE0-D3(BJ)": 215.1, "r²SCAN-D4": 207.3, "ωB97M(2)": 231.9, "CCSD(T)": 227.1}, "agreement": "The 5 values agree on its sign. They span 25 kJ/mol, or 11% of ωB97M-V's.", "its_parts_kJ_per_mol": {"ωB97M-V electronic energy": 235.8, "spin–orbit shift": 0.0, "PBE0-D3(BJ) zero-point energy": -8.2, "heating to 298 K": -0.3}, "PBE0-D3(BJ)_entropy_at_298_K_J_per_mol_K": -2, "ωB97M-V_Gibbs_energy_at_1_bar_kJ_per_mol": {"298 K": 228, "500 K": 228, "700 K": 229}, "D3(BJ)_dispersion's_part_of_PBE0's_value_kJ_per_mol": -0.3}, "saddle_in_PBE0-D3(BJ)": {"imaginary_wavenumber_cm⁻¹": 1521, "breaking": [{"bond": "Ge–H", "length_Å": 1.614, "order": 0.68}, {"bond": "Ge–N", "length_Å": 1.996, "order": 0.85}], "forming": [{"bond": "N–H", "length_Å": 1.485, "order": 0.27}], "moving_hydrogen's_intrinsic_charge_e": 0.16, "centre's_intrinsic_charge_e": 0.27, "atoms_Å": "Ge 0.000 0.000 0.000; H -1.137 0.300 -1.004; H 0.126 1.241 0.907; H 0.579 -1.402 0.551; C -1.686 -2.314 0.628; N -0.748 -1.392 1.218; H -2.677 -1.869 0.469; H -1.311 -2.620 -0.355; H -1.799 -3.219 1.230; H -0.931 -1.162 2.185"}}, "rates": {"method": "Transition-state theory for this one path, with no tunnelling or recrossing. It's capped where the step or its reverse would outrun the collisions of hard spheres 5 Å across. It's the forward rate alone, in the high-pressure limit, so a small molecule at a reactor's pressure can be far slower, and a surface far faster. The rates aren't checked against measurements, and an error of 10 kJ/mol changes one 8-fold at 300 °C. The methods share their entropies, whose error can be tenfold too, and isn't in the spread.", "200 °C": {"log10_of_the_rate_per_s": {"ωB97M-V": -12.2, "PBE0-D3(BJ)": -10.8, "r²SCAN-D4": -10.0, "ωB97M(2)": -12.7, "CCSD(T)": -12.2}, "spread_across_methods_in_powers_of_ten": 2.7, "in_ωB97M-V": {"set_by": "the saddle", "ΔH_kJ_per_mol": 227, "log10_of_the_prefactor_of_exp(−ΔH/RT)_per_s": 12.8}}, "300 °C": {"log10_of_the_rate_per_s": {"ωB97M-V": -7.7, "PBE0-D3(BJ)": -6.6, "r²SCAN-D4": -5.9, "ωB97M(2)": -8.2, "CCSD(T)": -7.7}, "spread_across_methods_in_powers_of_ten": 2.2, "in_ωB97M-V": {"set_by": "the saddle", "ΔH_kJ_per_mol": 226, "log10_of_the_prefactor_of_exp(−ΔH/RT)_per_s": 12.9}}, "400 °C": {"log10_of_the_rate_per_s": {"ωB97M-V": -4.6, "PBE0-D3(BJ)": -3.7, "r²SCAN-D4": -3.0, "ωB97M(2)": -5.0, "CCSD(T)": -4.6}, "spread_across_methods_in_powers_of_ten": 1.9, "in_ωB97M-V": {"set_by": "the saddle", "ΔH_kJ_per_mol": 226, "log10_of_the_prefactor_of_exp(−ΔH/RT)_per_s": 12.9}}}, "species": [{"species": "GeH3(NHMe)", "name": "(methylamino)germane", "formula": "CH7GeN", "spin": "singlet", "starts_relaxed": {"by the learned potential": 16, "by DFT, until clearly higher": 1}, "in_PBE0-D3(BJ)": {"bonds_to_the_centre": [{"ligand": "H", "count": 2, "distances_Å": {"Ge–H": 1.528}, "bond_order": 0.95, "relaxed_force_constant_N_per_m": 269, "ligand's_intrinsic_charge_e": -0.1}, {"ligand": "H", "count": 1, "distances_Å": {"Ge–H": 1.54}, "bond_order": 0.91, "relaxed_force_constant_N_per_m": 252, "ligand's_intrinsic_charge_e": -0.13}, {"ligand": "NHMe", "count": 1, "distances_Å": {"Ge–N": 1.834}, "bond_order": 0.91, "relaxed_force_constant_N_per_m": 323, "ligand's_intrinsic_charge_e": -0.32}], "angles_degrees": {"H–Ge–H": [109, 110, 112], "H–Ge–N": [107, 113]}, "centre's_charge_e": {"intrinsic": 0.63, "Bader": 1.6}, "dipole_moment_D": 0.85, "highest_filled_level_eV": -6.68, "orbital_gap_eV": 6.43, "zero_point_energy_kJ_per_mol": 203.1, "entropy_at_298_K_J_per_mol_K": 315, "strongest_harmonic_infrared_bands_[cm⁻¹,km/mol]": [[533, 90], [849, 119], [2085, 165], [2152, 86], [2164, 128]], "atoms_Å": "Ge 0.000 0.000 0.000; H -0.026 -0.106 -1.524; H -0.888 1.185 0.423; H 1.418 0.206 0.525; C -1.962 -1.986 0.352; N -0.594 -1.608 0.652; H -2.726 -1.344 0.812; H -2.119 -1.959 -0.729; H -2.149 -3.013 0.675; H -0.379 -1.733 1.630"}}, {"species": "GeH2", "name": "germylene", "formula": "H2Ge", "spin": "singlet", "spins_tried": ["singlet", "triplet"], "starts_relaxed": {"by the learned potential": 18, "by DFT, until clearly higher": 6}, "in_PBE0-D3(BJ)": {"bonds_to_the_centre": [{"ligand": "H", "count": 2, "distances_Å": {"Ge–H": 1.589}, "bond_order": 0.99, "relaxed_force_constant_N_per_m": 214, "ligand's_intrinsic_charge_e": -0.1}], "angles_degrees": {"H–Ge–H": [91]}, "centre's_charge_e": {"intrinsic": 0.2, "Bader": 0.81}, "dipole_moment_D": 0.24, "highest_filled_level_eV": -6.96, "orbital_gap_eV": 3.93, "zero_point_energy_kJ_per_mol": 28.4, "entropy_at_298_K_J_per_mol_K": 220, "strongest_harmonic_infrared_bands_[cm⁻¹,km/mol]": [[932, 56], [1906, 318], [1917, 357]], "atoms_Å": "Ge 0.000 0.000 0.000; H 1.074 0.072 -1.170; H 0.936 -0.985 0.825"}}, {"species": "MeNH2", "name": "methylamine", "formula": "CH5N", "smiles": "CN", "spin": "singlet"}], "run_times": ["search over shapes, conformers and spins, with the learned potential OrbMol-v2, 3 runs (3 to 10 atoms): 12 to 33 s each on 4 vCPUs (AMD EPYC, Intel Xeon).", "PBE0-D3(BJ) relaxations and vibrations, in the DFT code, 3 runs (3 to 10 atoms): 18 to 108 s each on 4 vCPUs (AMD EPYC).", "single points in four functionals, with PBE0's charges and bond orders, in the DFT code, 4 runs (3 to 10 atoms): 11 to 68 s each on 4 vCPUs (AMD EPYC).", "CCSD(T) in a triple-zeta basis, and MP2 in a quadruple-zeta one, in the DFT code, 2 runs (10 atoms): 25 to 33 s each on 8 vCPUs (AMD EPYC).", "CCSD(T) in a triple-zeta basis, and MP2 in a quadruple-zeta one, in the DFT code, 2 runs (3 to 7 atoms): 5 s each on 4 vCPUs (AMD EPYC).", "search for the saddle point, with the learned potential OrbMol-v2 (10 atoms): 84 s on 4 vCPUs (AMD EPYC).", "PBE0-D3(BJ) saddle search and vibrations, in the DFT code (10 atoms): 217 s on 4 vCPUs (AMD EPYC)."]}